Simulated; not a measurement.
{"formula": "Sr3ZnPtO6", "space_group": "R-3c", "property": "dielectric response", "method": {"name": "r²SCAN perturbation theory, at 0 K", "program": "dft", "known_error": "In our tests against measurements, in r²SCAN, electronic permittivities under 5, in transition metals' compounds, were typically 10% off (4 crystals), and static ones under 20 were 4% off (85, mostly measured at room temperature)."}, "notes": ["The indices and the reflectance, at normal incidence, hold well below the gap and above the vibrations, and the polarisability is by Clausius and Mossotti's relation. A single permittivity is a mean over directions, and the single index and the reflectance follow from the mean electronic permittivity. The principal indices are listed lowest first, and the birefringence is their spread.", "Tensors have x along a and y in the plane of a and b, and a Born tensor is that of the atom at its site's listed position, with a row for each direction of the field.", "The listed frequencies are harmonic, at Γ and transverse, with each degenerate set given once. Stability away from Γ wasn't calculated.", "The values leave out spin–orbit coupling.", "The remaining notes are on the crystal's structure and ground state.", "In our tests on compounds of Rh, Ir, Pd, Pt or Au with oxygen or a halogen, the gap in r²SCAN was typically 30 to 50% narrower than HSE06's, which may itself be too wide."], "values": {"static_permittivity": 13.1, "electronic_permittivity": 4.34, "ionic_permittivity": 8.74, "refractive_index": 2.08, "principal_refractive_indices": [2.031, 2.031, 2.185], "birefringence": 0.153, "reflectance_below_the_gap": 0.123, "electronic_polarisability_Å3_per_formula_unit": 18.8, "static_permittivity_tensor": [[12.9, 0, 0], [0, 12.9, 0], [0, 0, 13.5]], "electronic_permittivity_tensor": [[4.13, 0, 0], [0, 4.13, 0], [0, 0, 4.77]], "born_charges_e": [{"site": "Sr", "mean": 2.64, "tensor": [[2.7, 0, 0], [0, 2.91, 0.34], [0, 0.28, 2.32]]}, {"site": "Zn", "mean": 2.12, "tensor": [[1.41, 0, 0], [0, 1.41, 0], [0, 0, 3.54]]}, {"site": "Pt", "mean": 2.14, "tensor": [[1.78, -0.02, 0], [0.02, 1.78, 0], [0, 0, 2.85]]}, {"site": "O", "mean": -2.03, "tensor": [[-1.62, 0.47, -0.22], [0.38, -2.25, 0.5], [-0.29, 0.55, -2.22]]}], "infrared_active_frequencies_cm-1": [117, 119, 124, 128, 132, 168, 183, 224, 277, 279, 317, 370, 373, 381, 531, 537, 574], "permittivity_that_each_adds": [0.24, 0.61, 0.73, 0.67, 0.1, 1.77, 0.82, 1.35, 0.0, 0.02, 0.7, 0.0, 0.36, 0.26, 0.49, 0.12, 0.5], "other_optical_frequencies_cm-1": [106, 115, 123, 125, 148, 157, 166, 171, 191, 198, 207, 216, 224, 225, 305, 319, 332, 365, 418, 463, 568, 604, 619, 624, 634], "highest_polar_longitudinal_frequency_cm-1": 647}, "structure": {"cell": {"a": 9.6, "c": 11.244}, "sites": [["Sr", "18e", 0.3642, 0, 0.25], ["Zn", "6a", 0, 0, 0.25], ["Pt", "6b", 0, 0, 0], ["O", "36f", 0.0203, 0.1728, 0.3861]], "relaxed_in": "r²SCAN", "starting_structure": "a measured one from the Crystallography Open Database"}, "ground_state": {"method": "r²SCAN", "program": "dft", "energy_above_hull_meV_per_atom": 0, "magnetic_order": "none"}, "notes_on_the_results": {"notes": ["Of the 8.74 that the ions add to the mean permittivity, 1.77 comes from the vibration at 168 cm⁻¹ (kinetic energy 60% Sr, 18% Pt and 17% Zn), 1.35 from that at 224 cm⁻¹ (69% Zn, 16% Pt and 10% O) and 0.82 from that at 183 cm⁻¹ (85% Sr). The lowest vibration that adds 0.1 or more is at 117 cm⁻¹ (79% Sr and 12% Zn), and adds 0.24. The polar vibrations' mean frequency, weighted by what each adds and taken over inverse squares, is 175 cm⁻¹.", "The lowest optical vibration's kinetic energy is 59% Zn and 37% Sr, and the highest one's 100% O.", "The structure's symmetry forbids piezoelectricity."]}, "run_times": {"this_property": ["r²SCAN DFPT Γ-point phonons, permittivity and Born charges with their ground state (22 atoms, 32 k-points, 144-point k-mesh for the field's response in a reduced basis): 10 min on 16 vCPUs (Intel Xeon)."]}}